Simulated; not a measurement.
{"formula": "PbErCuSe3", "space_group": "Pnma", "property": "electric field gradients and quadrupole couplings", "method": {"name": "r²SCAN", "program": "our DFT code", "known_error": "In our tests on 74 crystals, 83 quadrupole couplings of various elements lay typically 10% from the measured ones, and within 25% four times in five, though small ones can be far off."}, "notes": ["The gradients are for atoms at rest. Vzz is the tensor's principal value of largest size. A coupling is the size of eQVzz/h, for the isotope's tabulated quadrupole moment Q (Stone, IAEA, INDC(NDS)-0833, 2021). A site's number counts its element's sites in the structure's order.", "Spin–orbit coupling is left out, which can move the gradients at and beside Pb. In our tests it moved some heavy elements' by next to nothing, and Bi's in Bi₂Se₃ by over half.", "We haven't compared a gradient at Pb with measurement, so the known error doesn't cover it.", "Any hyperfine field from the 4f moments of Er is left out.", "The remaining notes are on the crystal's structure and ground state.", "Er is calculated as trivalent, with its 4f electrons held in the core, so their moment and levels are left out. Its PAW file is pslibrary's, regenerated with an added f projector that was set by agreement with VASP.", "r²SCAN puts Cu's and Ag's filled d levels too high, so such a compound's gap is typically 0.6 to 1.1 eV too narrow, and can close.", "With spin–orbit coupling a gap in r²SCAN is usually too narrow, so it needn't be nearer the real one than the gap without.", "The ground state's values with spin–orbit coupling are our DFT code's without it, plus the changes that VASP finds in r²SCAN, since our DFT code can't add it with our PAW files that hold 4f electrons in the core."], "caution": "The crystal's structure or ground state is in some doubt; see the notes after the results.", "values": {"sites": {"Pb": {"Vzz_1e21_V_per_m2": -6.16, "asymmetry": 0.12}, "Er": {"Vzz_1e21_V_per_m2": null}, "Cu": {"Vzz_1e21_V_per_m2": -1.36, "asymmetry": 0.34, "Vzz_axis": "towards a neighbouring Se", "isotope": "63Cu", "quadrupole_coupling_size_MHz": 7.25, "highest_NQR_line_MHz": 3.69}, "Se1": {"Vzz_1e21_V_per_m2": 5.41, "asymmetry": 0.38}, "Se2": {"Vzz_1e21_V_per_m2": -11.7, "asymmetry": 0.21}, "Se3": {"Vzz_1e21_V_per_m2": 6.33, "asymmetry": 0.29}}}, "structure": {"cell": {"a": 10.526, "b": 4.032, "c": 13.541}, "sites": [["Pb", "4c", 0.2242, 0.25, 0.0042], ["Er", "4c", 0.4803, 0.25, 0.2436], ["Cu", "4c", 0.2633, 0.25, 0.721], ["Se", "4c", 0.0854, 0.25, 0.6078], ["Se", "4c", 0.2338, 0.25, 0.3288], ["Se", "4c", 0.4537, 0.25, 0.6159]], "relaxed_in": "r²SCAN", "starting_structure": "a calculated one from the Materials Project"}, "ground_state": {"method": "r²SCAN", "program": "our DFT code", "energy_above_hull_meV_per_atom": 0, "magnetic_order_without_4f_moments": "none"}, "notes_on_the_results": {"notes": ["In 10²¹ V/m², Vzz comes out as +1.67 (asymmetry 0.16) at Er. That isn't given as a value, since the 4f electrons are frozen as a round shell, which leaves out their own gradient.", "By Löwdin's projections, Cu's d orbitals hold 9.79 electrons, and dxy + dx²−y² − (dxz + dyz)/2 − dz² is +0.01, with z along the axis of Vzz. These counts move charge from anions to cations, so they compare only between sites with like neighbours, and to about 0.03 electron. A positive imbalance makes Vzz more positive, but uneven p orbitals, which aren't counted, often outweigh it.", "The remaining notes are on the crystal's structure and ground state.", "The ground state's band edges weren't searched for again with spin–orbit coupling, so its gap with that may be too wide."]}, "run_times": {"this_property": ["Our DFT code, r²SCAN single point with electric field gradients (24 atoms, 72 k-points): 25 s on 16 vCPUs (AMD EPYC).", "Our DFT code, r²SCAN single point (24 atoms, 72 k-points): 30 s on 16 vCPUs (AMD EPYC).", "Together these used 15 vCPU-minutes."]}}